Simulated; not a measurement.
{"formula": "CaNi2Sn2", "space_group": "I4/mmm", "property": "electric field gradients and quadrupole couplings", "method": {"name": "r²SCAN", "program": "our DFT code", "known_error": "In our tests on 74 crystals, 83 quadrupole couplings of various elements lay typically 10% from the measured ones, and within 25% four times in five, though small ones can be far off."}, "notes": ["The gradients are for atoms at rest. Vzz is the tensor's principal value of largest size. A coupling is the size of eQVzz/h, for the isotope's tabulated quadrupole moment Q (Stone, IAEA, INDC(NDS)-0833, 2021).", "Spin–orbit coupling is left out, which can move the gradients at and beside Sn. In our tests it moved some heavy elements' by next to nothing, and Bi's in Bi₂Se₃ by over half.", "The gradient at Ni is less sure than the known error says. In our repeats of gradients over 0.3 × 10²¹ V/m² that passed our other checks, our DFT code's and VASP's sizes differed by over a quarter at 17 of 48 sites of Ni and 12 of 44 of Ir, against 4% of all others."], "caution": "Some of these results are doubtful; see the notes after them.", "structure": {"cell": {"a": 4.356, "c": 10.7}, "sites": [["Ca", "2a", 0, 0, 0], ["Ni", "4d", 0, 0.5, 0.25], ["Sn", "4e", 0, 0, 0.3638]], "relaxed_in": "r²SCAN", "starting_structure": "a calculated one from the Open Quantum Materials Database"}, "values": {"sites": {"Ca": {"Vzz_1e21_V_per_m2": -0.67, "asymmetry": 0.0, "Vzz_axis": "along c", "isotope": "43Ca", "quadrupole_coupling_size_MHz": 0.661, "highest_NQR_line_MHz": 0.142}, "Ni": {"Vzz_1e21_V_per_m2": -0.07, "asymmetry": 0.0, "isotope": "61Ni", "quadrupole_coupling_size_MHz": 0.258, "highest_NQR_line_MHz": 0.129}, "Sn": {"Vzz_1e21_V_per_m2": 12.3, "asymmetry": 0.0}}}, "ground_state": {"method": "r²SCAN", "program": "our DFT code", "energy_above_hull_meV_per_atom": 54, "magnetic_order": "none"}, "notes_on_the_results": {"notes": ["At Ni and Sn, a coarser mesh of k-points may change the gradient by up to a quarter, or by 0.04 × 10²¹ V/m² where it is small.", "The remaining notes are on the crystal's structure and ground state.", "Another structure of this formula, one from Alexandria in space group C2/m, lies 31 meV per atom below the crystal."]}, "run_times": {"this_property": ["Our DFT code, r²SCAN single point with electric field gradients, 2 runs (5 atoms): 15 s (1,944 k-points) and 43 s (4,000 k-points) on 4 vCPUs."]}}